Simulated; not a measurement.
{"formula": "Bi2CdCoO6", "space_group": "P1", "property": "orbital make-up of the electronic states", "method": {"name": "r²SCAN+U (U = 2.3 eV on Co), with Löwdin's projections of the states", "program": "our DFT code", "known_error": "In our tests on eleven compounds of Cr to Ni, VASP's U, which acts on other orbitals than our DFT code's, gave the d states 1 to 9 points more of the valence edge, in one made the lowest empty state another band's, and moved the d states' centre up by up to 0.4 eV and the anion's p down by up to 0.6 in the five where those were compared, while another choice of orbitals often changes a share by 10 to 60% of itself."}, "notes": ["Our DFT code projects the states on free atoms' orbitals, made orthogonal by Löwdin's method, and our own script averages over energy, so counts and shares are approximate.", "A shell's centre is the mean energy of the middle 80% of its filled states, over all its element's atoms, and its marks are the means around their 10% and 90% points. Its count includes its share of the bonds, so a formally empty shell has one too.", "What a shell has below the lowest energy that is counted, as in the 2s bands of N, O and F, is left out, so its count can be short.", "In our tests against measurement (in arXiv:1505.05245 and arXiv:2007.11150), r²SCAN put the d states of Zn and Cd 1.6 to 3.2 eV too high.", "Energies are from the valence-band top, and states are counted down to −12 eV, or −17 for Bi 6s and Cd 4d. A shell may have gaps between its marks, so its centre is a mean and needn't be a level. Weight in a distant band can pull a mark far out, and the centre too.", "The U lowers the filled states of the shell that it acts on and raises the empty ones, so these figures depend on its size.", "The shares of the highest filled and the lowest empty state are means over any states that are degenerate with them. Those within 0.3 eV can differ, since a flatter band nearby can outweigh that state.", "The rest of the states lies in shells that aren't named, such as most elements' outer s, or in no orbital, as between the atoms. Most metals' empty p shells aren't projected on, so their neighbours' counts and shares take in part of that weight.", "These states are calculated without spin–orbit coupling, which would split Bi 6p.", "The remaining notes are on the crystal's structure and ground state.", "In our tests on oxides, the gap in r²SCAN with a U missed measured ones by 0.5 eV on average, and was about as often too wide as too narrow.", "r²SCAN+U can choose the wrong magnetic order, or give one to a crystal that really has none.", "With a U, an order of the d orbitals can distort a crystal far more than it really does."], "caution": "The crystal's structure or ground state is in some doubt; see the notes after the results.", "values": {"filled_shells": {"Bi 6s": {"electrons_per_atom": 1.4, "centre_eV": -9.0, "lower_mark_eV": -10.6, "upper_mark_eV": -1.8}, "Bi 6p": {"electrons_per_atom": 1.2, "centre_eV": -4.48, "lower_mark_eV": -6.2, "upper_mark_eV": -2.4}, "Cd 4d": {"electrons_per_atom": 9.9, "centre_eV": -7.37, "lower_mark_eV": -7.5, "upper_mark_eV": -5.9}, "Co 3d": {"electrons_per_atom": 7.1, "centre_eV": -2.72, "lower_mark_eV": -5.2, "upper_mark_eV": -0.4}, "O 2p": {"electrons_per_atom": 5.1, "centre_eV": -3.05, "lower_mark_eV": -6.0, "upper_mark_eV": -1.0}}, "shares_within_0.3_eV_of_the_valence_band_top_percent": {"O 2p": 61, "Co 3d": 23, "Bi 6s": 11, "Bi 6p": 1, "the rest": 2}, "shares_within_0.3_eV_of_the_conduction_band_bottom_percent": {"O 2p": 54, "Bi 6s": 26, "Bi 6p": 9, "Co 3d": 4, "the rest": 7}, "shares_of_the_highest_filled_state_percent": {"O 2p": 65, "Co 3d": 18, "Bi 6s": 14, "Bi 6p": 1, "the rest": 2}, "shares_of_the_lowest_empty_state_percent": {"O 2p": 49, "Bi 6s": 21, "Bi 6p": 11, "Co 3d": 8, "the rest": 10}}, "structure": {"cell": {"a": 5.564, "b": 5.579, "c": 6.004, "alpha": 117.53, "beta": 90.1, "gamma": 119.83}, "sites": [["Bi", "1a", 0, 0, 0], ["Bi", "1a", 0.484, 0.967, 0.4501], ["Cd", "1a", 0.2706, 0.5407, 0.8115], ["Co", "1a", 0.7867, 0.5786, 0.3713], ["O", "1a", 0.083, 0.5035, 0.1823], ["O", "1a", 0.194, 0.0518, 0.644], ["O", "1a", 0.4275, 0.0958, 0.1759], ["O", "1a", 0.5955, 0.785, 0.644], ["O", "1a", 0.675, 0.7549, 0.1796], ["O", "1a", 0.8554, 0.4504, 0.6442]], "relaxed_in": "r²SCAN+U (U = 2.3 eV on Co)", "starting_structure": "a calculated one from the Alexandria database"}, "ground_state": {"method": "r²SCAN+U", "program": "our DFT code", "energy_above_hull_meV_per_atom": 65, "magnetic_order": "antiferromagnetic"}, "notes_on_the_results": {"notes": ["The remaining notes are on the crystal's structure and ground state.", "The crystal's structure is within 0.1 Å of space group R3.", "The crystal's relaxation began in space group R3 with 10 atoms in the primitive cell, and didn't keep that symmetry.", "The electrons with a U may settle in several states, and this is the lowest that a search found in this cell."]}, "run_times": {"this_property": ["Our DFT code, r²SCAN+U single point with density of states (20 atoms, 75 k-points, 792-point k-mesh for the density of states, spin-polarised): 15 min on 16 vCPUs (Intel Xeon)."]}}